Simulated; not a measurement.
{"formula": "Zn(NO3)2·2H2O", "space_group": "P2_1/c", "property": "effective masses", "method": {"name": "r²SCAN+rVV10 without spin–orbit coupling or phonons, as the bare bands' conductivity masses, averaged over each edge's carriers at 300 K", "program": "The DFT code and BoltzTraP2 26.3.1"}, "notes": ["The layers lie in the bc plane.", "A carrier's mass is the harmonic mean over directions.", "The distance to the next band is the least at one k-point, among the states within 0.1 eV of the edge.", "Coordinates of k are in the reciprocal axes of the conventional cell.", "The remaining notes are on the crystal's structure and ground state.", "The gap in r²SCAN+rVV10 is typically 20 to 30% too narrow, by our tests."], "caution": "Some of these results are doubtful; see the notes after them.", "values": {"electron_mass_mₑ": 5.8, "electron_masses_by_direction_mₑ": {"at 2° from the normal to the bc plane": 3.1, "at 2° from c": 9.4, "along b": 11}, "electron_mass_within_layers_mₑ": 10, "electron_density_of_states_mass_mₑ": 9.6, "effective_density_of_conduction_states_at_300_K_per_cm3": 7.5e+20, "conduction_bottom_at": "zone-boundary point k = (0, 0.5, 0.5)", "distance_to_the_next_conduction_band_eV": 0.0, "hole_mass_mₑ": 3.5, "hole_masses_by_direction_mₑ": {"at 4° from c": 2.0, "along b": 5.3, "at 4° from the normal to the bc plane": 5.5}, "hole_mass_within_layers_mₑ": 3.0, "hole_density_of_states_mass_mₑ": 3.4, "effective_density_of_valence_states_at_300_K_per_cm3": 1.6e+20, "valence_top_at": "Γ", "distance_to_the_next_valence_band_eV": 0.19}, "structure": {"cell": {"a": 5.575, "b": 5.9, "c": 8.422, "beta": 90.69}, "sites": [["Zn", "2a", 0, 0, 0], ["N", "4e", 0.2541, 0.148, 0.3021], ["H", "4e", 0.2054, 0.6665, 0.1079], ["H", "4e", 0.4119, 0.7197, 0.5165], ["O", "4e", 0.0485, 0.111, 0.2423], ["O", "4e", 0.2406, 0.7551, 0.5092], ["O", "4e", 0.266, 0.2365, 0.93], ["O", "4e", 0.4366, 0.0765, 0.2416]], "relaxed_in": "r²SCAN+rVV10", "starting_structure": "a calculated one from the Alexandria database"}, "ground_state": {"method": "r²SCAN+rVV10", "program": "dft", "energy_above_hull_meV_per_atom": 0, "magnetic_order": "none"}, "notes_on_the_results": {"notes": ["Two bands meet at the conduction bottom, to within 5 meV."], "on_the_method": {"known_error": "We have no test on bands as narrow as its electrons' and holes', whose masses depend strongly on the functional, and whose real carriers often hop as small polarons."}}, "run_times": {"this_property": ["r²SCAN+rVV10 single point with band energies, 5 runs (30 atoms, 36 k-points): from 7 s (bands at 288 k-points) to 36 s (bands at 320 k-points) on 16 vCPUs, summing to 1.9 min.", "r²SCAN+rVV10 single point with band energies (30 atoms, 36 k-points, bands at 1 k-point): 17 s on 4 vCPUs (Intel Xeon).", "BoltzTraP2, band interpolation and Boltzmann transport (30 atoms, 8 bands, 483 irreducible k-points): 6 s on 4 vCPUs (AMD EPYC).", "Together these used 32 vCPU-minutes."]}}